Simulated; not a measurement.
{"formula": "Sr2Ga3Sn", "space_group": "Fmmm", "property": "optical response and colour of a metal", "method": {"name": "r²SCAN", "program": "dft", "known_error": "In our tests on 21 metals, its reflectance near 633 nm missed the measured one by 4 percentage points in the median, but by 19 to 28 in copper, TiN and AuAl₂, and in an earlier test by 38 in VN."}, "notes": ["The spectrum is that of independent particles, without local fields or spin–orbit coupling. The free electrons' damping isn't calculated, but taken as 0.1 eV. The transitions between bands are smeared by 0.1 eV, and their lifetimes, which would smooth peaks and dips, are left out.", "A reflectance is a flat surface's at normal incidence, and the colour is that of its mirror reflection in daylight. They and ε are means over polarisations. The film is free-standing and has that mean ε, and the sunlight is AM1.5G. The sphere is far smaller than the wavelength, and a value for a range is a mean over photon energy. The dip is the lowest clear local minimum from 390 to 750 nm, and its place is only rough.", "The lowest plasmon is taken as the first energy at which ε₁ rises through zero with an ε₂ under 2, or under 5 if that zero is sharp. The strongest peak of energy loss can lie far higher. Over 8 eV ε₁ often grazes zero, so the plasmon can be many eV wide, and another zero could have counted. Its energy hasn't been tested against measurement."], "values": {"unscreened_plasma_energy_of_free_electrons_eV": 2.25, "least_unscreened_plasma_energy_over_polarisations_eV": 2.05, "polarisation_of_plasmon_and_onset": "along a", "lowest_plasmon_eV": 11.93, "interband_onset_eV": null, "reflectance_percent": {"450 nm": 41, "550 nm": 53, "633 nm": 49, "650 nm": 48}, "permittivity_at_633_nm": {"ε1": 12, "ε2": 24}, "dip_in_reflectance": {"wavelength_nm": 450, "reflectance_percent": 41}, "interband_ε2": {"0.5 eV": 42, "0.75 eV": 10, "1 eV": 12, "1.25 eV": 12, "1.5 eV": 11, "2 eV": 25, "3 eV": 15, "5 eV": 5.9}, "colour_CIELAB": {"L*": 77, "a*": -4, "b*": 10, "C*": 11}, "sunlight_absorbed_by_an_opaque_piece_percent": 55, "daylight_through_a_10_nm_film_percent": 20, "width_of_hyperbolic_range_eV": 0.0, "absorption_of_a_small_sphere_in_water_um2_per_um3": {"400 to 700 nm": 12, "700 to 1350 nm": 5.1}, "mean_interband_ε2_from_800_to_2500_nm": 14}, "structure": {"cell": {"a": 8.837, "b": 9.64, "c": 15.325}, "sites": [["Sr", "8f", 0.25, 0.25, 0.25], ["Sr", "8h", 0, 0.2446, 0], ["Ga", "8i", 0, 0, 0.3408], ["Ga", "16n", 0.2395, 0, 0.4203], ["Sn", "8i", 0, 0, 0.1675]], "relaxed_in": "r²SCAN", "starting_structure": "a calculated one from the Alexandria database"}, "ground_state": {"method": "r²SCAN", "program": "dft", "energy_above_hull_meV_per_atom": 0, "magnetic_order": "none"}, "notes_on_the_results": {"notes": ["The free electrons' plasma energy is 2.25 eV (2.4 along a, 2.1 along b and 2.3 along c). The plasmon is given for light polarised along a, where the crystal conducts best. That polarisation's ε₁ first rises through zero at 0.33 eV, but with an ε₂ of 34 that is too damped to count as a plasmon. The lowest zero that is sharp, or has little loss, is the plasmon at 11.93 eV.", "Up to 8 eV, the mean ε₂ of the transitions between bands has local peaks of 49 at 0.4 eV, 27 at 2.1 eV and 15 at 3.1 eV. For light polarised along a, the ε₂ of the transitions between bands is already over 1 at 0.3 eV, the lowest energy that is looked at, so no onset is given. A clear window, in which it stays under 1 just above the plasmon, is looked for only where the plasmon lies under 5 eV.", "At 633 nm, by axis, ε is 14 + 33i along a, 10 + 6.0i along b and 13 + 34i along c. Depending on the polarisation, it reflects 57% along a, 32% along b and 58% along c, a contrast of 26 points.", "Between 0.5 and 5 eV, a small sphere of it in water absorbs with its most prominent peak at 0.95 eV, where its cross-section for each volume is 8.8 μm² per μm³ and ε is −2.1 + 4.3i for the polarisation that absorbs most. By 5 eV that cross-section has risen further, to 93. The sphere's plasmon needs ε₁ near −3.5 and a small ε₂.", "From 2.98 eV to 4.95 eV, ε₁ is negative for one polarisation and positive for another, and that is the widest of several such stretches. But to count as hyperbolic it has to be larger in size than ε₂ in both, and no such range is 0.05 eV wide. Within that stretch it comes nearest at 3.69 eV, where ε is −6.6 + 11i along a, 5.3 + 8.8i along b and −7.1 + 12i along c."]}, "run_times": {"this_property": ["r²SCAN single point with independent-particle optics (12 atoms, 192 k-points, 48-point k-mesh for the optics, 184 bands, k·p interpolation between the k-points): 2.7 min on 4 vCPUs (AMD EPYC)."]}}